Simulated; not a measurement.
{"formula": "Cs3SrIn3I8", "space_group": "R-3m", "property": "orbital make-up of the electronic states", "method": {"name": "r²SCAN+rVV10, with Löwdin's projections of the states", "program": "our DFT code", "known_error": "In our tests on 61 crystals, our DFT code and VASP agreed within 0.05 eV on a centre and 1 point on a share nine times in ten, but another choice of orbitals often changes a share by 10 to 60% of itself, and typically moves a centre by 0.1 eV, or by 0.3 for an early metal's d and 0.7 for a metal's p."}, "notes": ["Our DFT code projects the states on free atoms' orbitals, made orthogonal by Löwdin's method, and our own script averages over energy, so counts and shares are approximate.", "A shell's centre is the mean energy of the middle 80% of its filled states, over all its element's atoms, and its marks are the means around their 10% and 90% points. Its count includes its share of the bonds, so a formally empty shell has one too.", "Energies are from the valence-band top, and states are counted down to −17 eV. A shell may have gaps between its marks, so its centre is a mean and needn't be a level. Weight in a distant band can pull a mark far out, and the centre too.", "The shares of the highest filled and the lowest empty state are means over any states that are degenerate with them. Those within 0.3 eV can differ, since a flatter band nearby can outweigh that state.", "The rest of the states lies in shells that aren't named, such as most elements' outer s, or in no orbital, as between the atoms. Most metals' empty p shells aren't projected on, so their neighbours' counts and shares take in part of that weight.", "The empty d shell of Sr is projected on for the shares, and not for the counts.", "The empty d shell of Cs isn't projected on, so the other atoms' shares take in part of that weight.", "The d shell of Sr is wide enough to take in part of the neighbours' states, so its weight in the filled states can be too high.", "These states are calculated without spin–orbit coupling, which would split Cs 5p, I 5p and In 5p.", "The remaining notes are on the crystal's structure and ground state.", "The gap of a halide in r²SCAN+rVV10 is typically 25 to 35% too narrow, by our tests."], "values": {"filled_shells": {"Cs 5p": {"electrons_per_atom": 6.0, "centre_eV": -8.1, "lower_mark_eV": -8.2, "upper_mark_eV": -8.0}, "In 5s": {"electrons_per_atom": 2.0, "centre_eV": -2.51, "lower_mark_eV": -3.9, "upper_mark_eV": -0.1}, "In 5p": {"electrons_per_atom": 0.9, "centre_eV": null, "lower_mark_eV": null, "upper_mark_eV": -1.7}, "I 5p": {"electrons_per_atom": 5.5, "centre_eV": -1.75, "lower_mark_eV": -2.8, "upper_mark_eV": -0.9}}, "shares_within_0.3_eV_of_the_valence_band_top_percent": {"I 5p": 56, "In 5s": 39, "Sr 4d": 1, "the rest": 3}, "shares_within_0.3_eV_of_the_conduction_band_bottom_percent": {"In 5p": 72, "I 5p": 4, "the rest": 24}, "shares_of_the_highest_filled_state_percent": {"I 5p": 60, "In 5s": 38, "the rest": 2}, "shares_of_the_lowest_empty_state_percent": {"In 5p": 69, "I 5p": 2, "the rest": 29}}, "structure": {"cell": {"a": 9.963, "c": 26.551}, "sites": [["Cs", "9d", 0.5, 0, 0.5], ["Sr", "3a", 0, 0, 0], ["In", "9e", 0.5, 0, 0], ["I", "6c", 0, 0, 0.2593], ["I", "18h", 0.1577, 0.8423, 0.0699]], "relaxed_in": "r²SCAN+rVV10", "starting_structure": "a calculated one from the Alexandria database"}, "ground_state": {"method": "r²SCAN+rVV10", "program": "our DFT code", "energy_above_hull_meV_per_atom": 70, "magnetic_order": "none"}, "notes_on_the_results": {"notes": ["Part of In 5p lies far down, among the s bands, which pull its lower mark down to −11.9 eV, and can pull its centre too, which comes out at −3.35 eV, so neither is given as a value.", "The highest energy at which Cs 5p holds most of the states is −8.00 eV, and the next band begins 3.95 eV above that."]}, "run_times": {"this_property": ["Our DFT code, r²SCAN+rVV10 single point with density of states, 2 runs (15 atoms, 3×3×3 k-mesh, 7×7×7 k-mesh for the density of states): 69 to 70 s each on 16 vCPUs (Intel Xeon).", "Of these, the runs added for the analysis of the shells (methods run: r²SCAN+rVV10) used 19 vCPU-minutes.", "Of these, the runs added for the analysis of the band edges (methods run: r²SCAN+rVV10) used 18 vCPU-minutes.", "A calculation may also rest on runs that weren't added for it."]}}